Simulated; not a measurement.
{"formula": "Sc4Ni2Ru", "space_group": "R-3m", "property": "relaxed structure and formation energy", "method": {"name": "r²SCAN", "program": "dft", "known_error": "On alloys and other crystals with few anions or none in our tests, it missed measured formation enthalpies by 0.05 eV per atom and volumes by 1.5% on average. Its competing phases and elements may have used any of our builds. Put on one zero, their energies agreed within 0.13 meV per atom in nine of ten, but about one magnetic run in fifty ended in another state."}, "notes": ["A learned potential took the relaxation's first steps, and DFT finished it. No distortion of lower symmetry was looked for, except any that an order of spins or orbitals brings, so the crystal may be unstable against one.", "The hull is built from a list of measured and predicted phases of these elements, in the same method. Most of those were relaxed by a learned potential and then loosely by DFT, which in a few left the potential's cell as it was.", "In our tests the cohesive energies of 22 transition metals missed by 0.4 eV per atom on average, and a compound carries its elements' errors in proportion.", "The states at the Fermi level are averaged over about 0.1 eV.", "A label such as Sc1 counts that element's sites, in the structure's order.", "The formation energy is relative to hcp Sc (ferromagnetic in r²SCAN, unlike the real metal; the moments lower that metal by about 40 meV per Sc atom), ferromagnetic fcc Ni and hcp Ru.", "Our list of phases has no other structure of this formula, so none was compared."], "values": {"formation_energy_eV_per_atom": -0.438, "energy_above_hull_meV_per_atom": 46, "cohesive_energy_eV_per_atom": 4.97, "band_gap_eV": 0.0, "states_at_fermi_level_per_eV_per_atom": 0.53, "unenhanced_sommerfeld_coefficient_mJ_per_K2_per_mol_of_atoms": 1.25, "density_g_per_cm3": 5.33, "volume_Å3_per_atom": 17.74, "magnetic_order": "none", "dimensions_of_bonding": 3, "is_polar": false, "nearest_neighbours_Å": {"Sc–Ni": 2.69, "Sc–Ru": 2.72}, "neighbours": {"Sc1": "1 Ru at 2.72 Å, 4 Ni (3 at 2.75 and 1 at 2.78 Å) and 6 Sc (3 at 3.12 and 3 at 3.14 Å)", "Sc2": "4 Ni (3 at 2.69 and 1 at 2.70 Å), 3 Ru at 2.74 Å and 6 Sc (3 at 3.12 and 3 at 3.20 Å)", "Ni": "8 Sc at 2.69 to 2.78 Å and 3 Ru at 3.11 Å", "Ru": "8 Sc (2 at 2.72 and 6 at 2.74 Å) and 6 Ni at 3.11 Å"}, "lowest_mixture_of_other_formulas": [{"formula": "ScNi", "space_group": "Pm-3m", "share_of_atoms": 0.571, "formation_energy_eV_per_atom": -0.466, "structure_is_from": "the Materials Project"}, {"formula": "Sc2Ru", "space_group": "I4/mmm", "share_of_atoms": 0.429, "formation_energy_eV_per_atom": -0.506, "structure_is_from": "OQMD"}], "energy_above_that_mixture_meV_per_atom": 46}, "structure": {"cell": {"a": 4.448, "c": 21.742}, "sites": [["Sc", "6c", 0, 0, 0.1252], ["Sc", "6c", 0, 0, 0.3772], ["Ni", "6c", 0, 0, 0.253], ["Ru", "3a", 0, 0, 0]], "relaxed_in": "r²SCAN", "before_relaxation": {"source": "a calculated one from the Alexandria database", "space_group": "R-3m", "cell": {"a": 4.478, "c": 21.87}, "sites": [["Sc", "6c", 0, 0, 0.1253], ["Sc", "6c", 0, 0, 0.3771], ["Ni", "6c", 0, 0, 0.2526], ["Ru", "3a", 0, 0, 0]]}}, "notes_on_the_results": {"notes": ["No lower state came from starting with parallel spins."]}, "run_times": {"relaxation_and_ground_state": ["The learned potential PET-OMat, first guess at the structure, which DFT may not use (7 atoms): 9 s on 4 vCPUs (AMD EPYC).", "r²SCAN single point, 5 runs (7 atoms): from 9 s (256 k-points, light settings) to 20 s (864 k-points) on 4 vCPUs, summing to 64 s.", "r²SCAN relaxation (7 atoms, 338 k-points, 5 steps): 11 s on 4 vCPUs (AMD EPYC).", "r²SCAN single point with band energies (7 atoms, 392 k-points, bands at 180 k-points): 21 s on 4 vCPUs (Intel Xeon).", "Together these used 7.0 vCPU-minutes."]}}